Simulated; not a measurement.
{"series": "A radical breaks one of a surface atom's bonds (the etchant: H; the surface: Si₀.₅Ge₀.₅(100)-(2×1), with one H on each dimer atom; the site: 5; the atom's end groups: H₂; the atom's bonds to the solid: 2; the atom that the radical attacks: the reacting one; the earlier steps: 1 × H₂; the kind of bond: one to the solid)", "what_changes": "the bond", "about": "These values are gathered from the members' own records, and the series may have further members that aren't given here. A pair of members is compared in the methods that have both. The methods disagree on it if two put it in opposite orders, each by more than any stated margin, and it's otherwise too close to tell if one is within that margin. Signs are counted likewise. A percentage is null where the mean size is within the margin. Agreement between methods doesn't show that they're right.", "quantities": [{"quantity": "the largest rise on the whole way from the reactants to the products, any desorption included, in eV", "methods_and_checks": ["Plane-wave PAW DFT on slabs in VASP 6.6.1, with no zero-point terms. A learned potential proposed the structures, r²SCAN+rVV10 converged them, and any other method is a single point on those. For five abstractions of H from silanes and germane by H or Br atoms in the gas, whose measured activation energies are 0.03 to 0.22 eV, r²SCAN+rVV10 and HSE06-D3(BJ) gave no barrier, and CCSD(T) on r²SCAN+rVV10's paths was 67% too low, so all missed our mark. The highest step of one atom's removal didn't predict the measured activation energies of eight whole etches of Si and SiO₂, and missed our mark. Three of those, all by halogens or their atoms, had a stage for which no path to a stable product was found, and the other five were off by 0.8 eV on average (about 80%). These checks, and any counts of repeated searches, are from calculations in our DFT code, another code. The quickest 26 of 28 steps that were searched afresh in both codes had the same sort of outcome, though in one a search found only a part of the path. Their r²SCAN+rVV10 barriers and other energies differed by a mean 0.018 eV (under 2%), and by at most 0.05 eV but for two reaction energies (0.13 and 0.28 eV), whose searches probably found different products. The other 2 weren't compared. RPBE has no dispersion term, so can put a state that dispersion binds, as it does a large adsorbed molecule, far too high. The methods' agreement is therefore also counted without it. A value “on a cluster” is a hybrid's on the slab, corrected to the named method on a cluster that is cut from it, and so isn't independent of that hybrid's."], "members": [{"member": "to *Ge (a back bond)", "note": "No saddle was found. Its own record lists a doubt. A search for the etchant's first reaction there has a record of its own. Its path was found by leading the etchant in along one line, and a free one may react elsewhere first.", "r²SCAN+rVV10": 0.0}, {"member": "to *Si (a back bond)", "note": "No saddle was found. Its own record lists a doubt. A search for the etchant's first reaction there has a record of its own. Its path was found by leading the etchant in along one line, and a free one may react elsewhere first.", "r²SCAN+rVV10": 0.0}]}, {"quantity": "the reaction energy, in eV", "methods_and_checks": ["Plane-wave PAW DFT on slabs in VASP 6.6.1, with no zero-point terms. A learned potential proposed the structures, r²SCAN+rVV10 converged them, and any other method is a single point on those. For five abstractions of H from silanes and germane by H or Br atoms in the gas, whose measured activation energies are 0.03 to 0.22 eV, r²SCAN+rVV10 and HSE06-D3(BJ) gave no barrier, and CCSD(T) on r²SCAN+rVV10's paths was 67% too low, so all missed our mark. The highest step of one atom's removal didn't predict the measured activation energies of eight whole etches of Si and SiO₂, and missed our mark. Three of those, all by halogens or their atoms, had a stage for which no path to a stable product was found, and the other five were off by 0.8 eV on average (about 80%). These checks, and any counts of repeated searches, are from calculations in our DFT code, another code. The quickest 26 of 28 steps that were searched afresh in both codes had the same sort of outcome, though in one a search found only a part of the path. Their r²SCAN+rVV10 barriers and other energies differed by a mean 0.018 eV (under 2%), and by at most 0.05 eV but for two reaction energies (0.13 and 0.28 eV), whose searches probably found different products. The other 2 weren't compared. RPBE has no dispersion term, so can put a state that dispersion binds, as it does a large adsorbed molecule, far too high. The methods' agreement is therefore also counted without it. A value “on a cluster” is a hybrid's on the slab, corrected to the named method on a cluster that is cut from it, and so isn't independent of that hybrid's."], "members": [{"member": "to *Ge (a back bond)", "note": "Its own record lists a doubt. A search for the etchant's first reaction there has a record of its own.", "r²SCAN+rVV10": -1.01, "CCSD(T) on a cluster": -0.95, "HSE06-D3(BJ)": -0.94, "rev-vdW-DF2": -1.12, "RPBE": -0.94, "ωB97M-V on a cluster": -1.03}, {"member": "to *Si (a back bond)", "note": "Its own record lists a doubt. A search for the etchant's first reaction there has a record of its own.", "r²SCAN+rVV10": -0.94, "CCSD(T) on a cluster": -0.9, "HSE06-D3(BJ)": -0.9, "rev-vdW-DF2": -1.06, "RPBE": -0.89, "ωB97M-V on a cluster": -0.92}], "agreement": {"margin": 0.03, "all methods but CCSD(T) on a cluster and RPBE and ωB97M-V on a cluster": {"on_each_member's_sign": {"agree": 2, "disagree": 0}, "on_each_pair's_order": {"agree": 1, "disagree": 0}}, "all methods": {"on_each_member's_sign": {"agree": 2, "disagree": 0}, "on_each_pair's_order": {"agree": 1, "disagree": 0}}, "HSE06-D3(BJ) against r²SCAN+rVV10": {"on_each_member's_sign": {"agree": 2, "disagree": 0}, "on_each_pair's_order": {"agree": 1, "disagree": 0}, "mean_difference": 0.055, "mean_absolute_difference_as_percent_of_the_mean_size": 5.6, "mean_absolute_difference_in_changes_between_members_as_percent_of_their_mean_size": 42.9}, "rev-vdW-DF2 against r²SCAN+rVV10": {"on_each_member's_sign": {"agree": 2, "disagree": 0}, "on_each_pair's_order": {"agree": 1, "disagree": 0}, "mean_difference": -0.115, "mean_absolute_difference_as_percent_of_the_mean_size": 11.8, "mean_absolute_difference_in_changes_between_members_as_percent_of_their_mean_size": 14.3}, "CCSD(T) on a cluster against r²SCAN+rVV10": {"on_each_member's_sign": {"agree": 2, "disagree": 0}, "on_each_pair's_order": {"agree": 1, "disagree": 0}, "mean_difference": 0.05, "mean_absolute_difference_as_percent_of_the_mean_size": 5.1, "mean_absolute_difference_in_changes_between_members_as_percent_of_their_mean_size": 28.6}, "RPBE against r²SCAN+rVV10": {"on_each_member's_sign": {"agree": 2, "disagree": 0}, "on_each_pair's_order": {"agree": 1, "disagree": 0}, "mean_difference": 0.06, "mean_absolute_difference_as_percent_of_the_mean_size": 6.2, "mean_absolute_difference_in_changes_between_members_as_percent_of_their_mean_size": 28.6}, "ωB97M-V on a cluster against r²SCAN+rVV10": {"on_each_member's_sign": {"agree": 2, "disagree": 0}, "on_each_pair's_order": {"agree": 1, "disagree": 0}, "mean_difference": 0.0, "mean_absolute_difference_as_percent_of_the_mean_size": 2.1, "mean_absolute_difference_in_changes_between_members_as_percent_of_their_mean_size": 57.1}}}]}